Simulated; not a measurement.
{"formula": "BaB2Se4", "space_group": "Cccm", "property": "point defect", "of": {"defect": "F on Se's site", "site": ["Se", "8l", 0.2495, 0.8894, 0]}, "method": {"name": "r²SCAN+rVV10 supercell at one k-point, searched from several starting structures in PBEsol, corrected for its size, and set against HSE06's band edges", "program": "VASP 6.6.1, with our DFT code for the band edges and the permittivity, and pydefect 0.10.1 for the correction"}, "notes": ["Charges from +1 to −1 were calculated, in a supercell of 56 atoms whose images lie 11.1 Å apart. There, at one mean-value k-point, away from Γ, VASP relaxed 14 defect structures with PBEsol, and then, with r²SCAN+rVV10, the best at each charge that the defect held. A relaxation stops, often at its first step in the second functional, once it is predicted to gain under 4 meV more in the first or 8 meV in the second, and that gain is counted. One that runs out of steps may have up to 50 meV left. The size correction (after Kumagai and Oba) uses a static permittivity of 7.5 to 9.9 by axis. Of two sites it is on the one that is lowest at a charge of +1, by 0.71 eV in PBEsol. Its other charges were started only there, and on another site its levels may differ.", "F₂ is taken as no richer than at 1000 K and 1 bar, and all else is at 0 K.", "The remaining notes are on the crystal's structure and ground state.", "The crystal lies 16 meV per atom above another structure of this formula, one built by analogy with a form of BaB₂S₄, in space group Cc.", "The gap in r²SCAN+rVV10 is typically 20 to 30% too narrow, by our tests."], "caution": "Some of these results are doubtful; see the notes after them.", "structure": {"cell": {"a": 5.542, "b": 11.079, "c": 11.089}, "sites": [["Ba", "4a", 0, 0, 0.25], ["B", "8l", 0.0002, 0.2517, 0], ["Se", "8k", 0.25, 0.25, 0.1393], ["Se", "8l", 0.2495, 0.8894, 0]], "relaxed_in": "r²SCAN+rVV10", "starting_structure": "a calculated one, made by putting other elements into a structure from the Materials Project or the Crystallography Open Database and relaxing it with the learned potential PET-OMat"}, "values": {"host_band_gap_eV": 2.54, "stable_charges": null, "transition_levels": [{"charges": "+1/0", "above_valence_band_eV": null, "below_conduction_band_eV": null}, {"charges": "0/-1", "above_valence_band_eV": null, "below_conduction_band_eV": null}], "formation_energy_with_fermi_level_at_valence_band_top_eV": {"+1": 0.53, "0": null, "-1": 4.83}, "formation_energy_with_fermi_level_in_mid_gap_eV": null, "growth_for_these_energies": {"favours_the_defect": "most", "chemical_potentials_from_elements_at_0_K_eV": {"F": -4.17, "Se": -0.13}, "in_equilibrium_with": ["the phases into which the crystal would decompose, in its place", "solid BSe from our own calculations", "solid Ba₂B₄Se₁₃ from the Materials Project", "solid Ba₇B₄Se₁₃ from the Materials Project", "solid Ba(BF₄)₂ from the Materials Project"]}, "unpaired_electrons": {"+1": 0, "0": 1, "-1": 0}}, "ground_state": {"method": "r²SCAN+rVV10", "program": "our DFT code", "energy_above_hull_meV_per_atom": 16, "magnetic_order": "none"}, "notes_on_the_results": {"notes": ["Aligned by the mean electrostatic potential, HSE06's valence-band top lies 0.30 eV below r²SCAN+rVV10's, and its conduction-band bottom 0.36 eV above r²SCAN+rVV10's, whose gap is 1.87 eV with the supercell's settings. Unless it is said below, a deep level stays put while those edges move, so its depth changes by that edge's shift.", "The charges' crossing (+1/−1) lies 2.15 eV above the valence-band top.", "At a charge of +1, it has 1 B at 1.39 Å, where Se had 2 B at 2.08 Å (of which 1 B is now 3.02 Å away), and lies 0.6 Å off the site. At a charge of −1, it has 2 Ba at 2.52 Å and 1 Se at 2.90 Å, where Se had 2 B at 2.08 Å (of which 2 B are now 3.09 Å away), and lies 1.2 Å off the site. At a charge of 0 the defect has the localised electron. 43% of its orbital is on one B, with 31% in all on three Se nearby. The B's 3 bonds to Se, of 1.95 Å, lengthen by 0.05 Å. The B moves 0.39 Å out of the plane of those three.", "These energies put the crystal 13 meV per atom above its competing phases of other formulas, which is within the functional's error, so it is taken as level with them, which narrows the chemical potentials' range or fixes them.", "The following capture's numbers are only for information, and aren't settled, since the energy of one of its two charges isn't. At a charge of 0 the defect can capture a hole from the valence-band top, which frees 1.93 eV. The atoms then move, by 3.5 amu^½ Å in mass-weighted distance, and give 0.68 eV to phonons, so the emission peaks at 1.25 eV. Of that relaxation, 0.12 eV is the correction for the cell's size, mostly for the ions' polarisation beyond it. The motion and its forces are only those within the cell. By the forces that set off that motion, the phonons' mean energy is 46 meV, and so the Huang–Rhys factor is 15. That makes the band 0.42 eV wide at half its height in the cold, and 0.49 eV at 300 K. The two states' parabolas cross 0.58 eV up, which is the classical barrier to capture without light. Any error in HSE06's gap passes into these energies.", "At a charge of 0 the electron is loosely trapped. In our tests such ones came out up to 1.1 eV deeper than in HSE06, so that charge's energy and levels aren't settled. That charge may be the lowest in mid-gap, so the energy there isn't settled.", "These numbers aren't settled, and are only for information. The charges that came out stable are +1, 0 and −1. With the Fermi level at the valence-band top, the formation energy came out at 2.46 eV at a charge of 0. A localised carrier's energy is from an orbital of the distorted cell without it, and moves with its band edge from r²SCAN to HSE06. Counted from the valence-band top, the runs put the level (+1/0) at 1.93 eV and the level (0/−1) at 2.36 eV. In mid-gap the formation energy came out at 1.80 eV.", "Only the nearest neighbours are listed, so longer bonds may be left out. HSE06 often makes so wide a gap too narrow, by a few tenths of an eV or, in the widest, by over 2 eV, so levels may lie further from one edge or both than is given, and one just inside the true gap may be missed. The edges' error also passes into the formation energies of charged states, and of those with a shallow or localised carrier."], "on_the_method": {"known_error": "Twenty donors' levels were 0.15 eV from measured ones on average, but the seven deeper than 0.1 eV were 0.4 off and the worst 1.4; formation energies were 0.5 eV off for Schottky and Frenkel pairs, nearly all in halides, and a like calculation of neutral oxygen vacancies was 0.8 eV off."}}, "run_times": {"this_property": ["Our DFT code, r²SCAN single point, 2 runs (14 atoms): 9 s (24 k-points) and 20 s (144 k-points) on 4 vCPUs (AMD EPYC).", "Our DFT code, r²SCAN single point with band energies (14 atoms, 24 k-points, bands at 56 k-points): 12 s on 16 vCPUs (AMD EPYC).", "Our DFT code, r²SCAN single point with band energies, 2 runs (14 atoms): 12 s (81 k-points, bands at 4 k-points) and 13 s (24 k-points, bands at 8 k-points) on 4 vCPUs.", "Our DFT code, HSE06 single point with band energies (14 atoms, 24 k-points, bands at 1 k-point): 96 s on 16 vCPUs (Intel Xeon).", "Our DFT code, r²SCAN DFPT Γ-point phonons, permittivity and Born charges with their ground state (14 atoms, 48 k-points, further k-points of its own for the field's response): 2.6 min on 16 vCPUs (Intel Xeon).", "pydefect, finite-size charge corrections, 17 runs: 2 to 3 s each on 4 vCPUs (AMD EPYC), summing to 36 s.", "Its runs, timed or not, include those on the perfect crystal, and any on an element, but not those behind its hull of competing phases."]}}